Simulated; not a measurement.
{"material": "amorphous Zr₀.₈Ti₀.₂O₂ on GaN", "family": "amorphous insulators on GaN and silicon carbide", "design": {"channel": "GaN", "host": "Zr", "guest": "Ti", "share": 0.2, "nitrogen": 0}, "what": "one periodic stack of amorphous Zr₀.₈Ti₀.₂O₂ and GaN(0001), with two interfaces", "formula": "Ga120Ti7Zr28H18N120O79", "method": "Quenched from the melt with the learned potential PET-MAD, and partly relaxed in r²SCAN with the channel's inner planes held. The barriers use this stack's line-up, HSE06 edges for the channel, and dielectric-dependent PBE0 edges for the vibrating glass. The channel is two mirrored halves, whose backs are capped with hydrogen and face each other across a gap.", "check_against_measurements": {"summary": "Barriers for holes were compared with 18 photoemission values from three groups, mostly of simple oxides on GaN. A change of insulator within one group's values was 0.63 eV off, against 1.03 eV for predicting no change, but among the metal oxides alone it was hardly better than predicting no change. Barriers for electrons failed the same check (1.6 eV off, no better than no change), and oxynitrides, the interface's own dipole and the other properties are unchecked.", "properties": {"barrier for holes": {"bar": "missed, with an error in a change of 0.63 eV, where 0.5 was allowed and predicting no change gives 1.03", "least_change_taken_as_resolved": "0.65 eV"}}, "failed": {"barrier for electrons": "an error in a change of 1.63 eV, against a bar of 0.50 and 1.60 for predicting no change"}}, "known_limit": "Against 12 measured cases on GaN and SiC, ten of this method's conduction edges were within about 0.8 eV, as often high as low. MgO's was about 3 eV too low, and that of an oxide of Al and Ti 1.5 eV too high. So a change in the barrier for electrons between insulators was no better than predicting none.", "caveats": ["By our own rule, a cell is partly crystallised if its cations' strongest Bragg peak is over half a perfect crystal's. Glassy ones have 0.15 to 0.4 of it, and some lie between.", "The hybrid's gaps of these glasses can miss those of real films by about 2 eV either way. Silica's is 9.9 eV against a measured 8.9 (Afanas'ev and Stesmans, 2000), and MgO's barriers on GaN are 2.3 eV for holes and 0.1 for electrons, against a measured 1.2 and 2.8 (Supardan and colleagues, 2019)."], "against_photoemission": "This very pair wasn't compared. In the check's ZrO₂ on GaN, the insulator's conduction edge over the channel's valence edge is 0.32 eV below one group's measured value, and the barrier for holes is 0.75 eV above one group's measured value. This design may miss by another amount.", "quench_ps": 13.8, "partly_crystallised": false, "strongest_bragg_peak_of_the_cations": 0.306, "barriers_ev": {"electrons": 1.14, "holes": 0.99}, "r2scan_gap_at_one_k_point_ev": 2.299, "largest_force_left_ev_angstrom": 0.432, "structure_from_learned_potential": {"lattice_angstrom": [[9.567, 5.524, 0.0], [-9.567, 5.524, 0.0], [0.0, 0.0, 44.934]], "sites_fractional": [["Ga", 0.0003, 0.5026, 0.6232], ["Ga", 0.1675, 0.8311, 0.6247], ["Ga", 0.9966, 0.9961, 0.6247], ["Ga", 0.1638, 0.3329, 0.6243], ["Ga", 0.331, 0.6638, 0.6243], ["Ga", 0.3311, 0.1663, 0.6246], ["Ga", 0.4965, 0.4973, 0.6222], ["Ga", 0.6658, 0.8289, 0.625], ["Ga", 0.5012, 0.9993, 0.6252], ["Ga", 0.6723, 0.3338, 0.6258], ["Ga", 0.8317, 0.6616, 0.625], ["Ga", 0.8324, 0.1632, 0.6251], ["N", 0.1673, 0.6675, 0.6092], ["N", 0.3345, 0.0007, 0.6109], ["N", 0.1638, 0.1659, 0.6103], ["N", 0.3301, 0.4983, 0.6094], ["N", 0.4993, 0.832, 0.6109], ["N", 0.5019, 0.33, 0.6111], ["N", 0.6666, 0.6625, 0.6095], ["N", 0.8316, 0.9967, 0.6105], ["N", 0.6659, 0.1649, 0.6106], ["N", 0.8328, 0.4983, 0.6096], ["N", 0.9988, 0.8287, 0.6109], ["N", 0.9973, 0.332, 0.6106], ["Ga", 0.1669, 0.6671, 0.5663], ["Ga", 0.3337, 0.0001, 0.5671], ["Ga", 0.1661, 0.1666, 0.5669], ["Ga", 0.3326, 0.5, 0.5663], ["Ga", 0.5, 0.8332, 0.5672], ["Ga", 0.5008, 0.3324, 0.5671], ["Ga", 0.6673, 0.6664, 0.5665], ["Ga", 0.833, 0.9994, 0.567], ["Ga", 0.6665, 0.1665, 0.5671], ["Ga", 0.833, 0.4998, 0.5666], ["Ga", 0.9997, 0.8323, 0.5672], ["Ga", 0.9994, 0.3329, 0.5669], ["N", 0.0, 0.5, 0.5524], ["N", 0.1667, 0.8333, 0.5524], ["N", 0.0, 0.0, 0.5524], ["N", 0.1667, 0.3333, 0.5524], ["N", 0.3333, 0.6667, 0.5524], ["N", 0.3333, 0.1667, 0.5524], ["N", 0.5, 0.5, 0.5524], ["N", 0.6667, 0.8333, 0.5524], ["N", 0.5, 0.0, 0.5524], ["N", 0.6667, 0.3333, 0.5524], ["N", 0.8333, 0.6667, 0.5524], ["N", 0.8333, 0.1667, 0.5524], ["Ga", 0.0, 0.5, 0.5088], ["Ga", 0.1667, 0.8333, 0.5088], ["Ga", 0.0, 0.0, 0.5088], ["Ga", 0.1667, 0.3333, 0.5088], ["Ga", 0.3333, 0.6667, 0.5088], ["Ga", 0.3333, 0.1667, 0.5088], ["Ga", 0.5, 0.5, 0.5088], ["Ga", 0.6667, 0.8333, 0.5088], ["Ga", 0.5, 0.0, 0.5088], ["Ga", 0.6667, 0.3333, 0.5088], ["Ga", 0.8333, 0.6667, 0.5088], ["Ga", 0.8333, 0.1667, 0.5088], ["N", 0.1667, 0.6667, 0.4946], ["N", 0.3333, 1.0, 0.4946], ["N", 0.1667, 0.1667, 0.4946], ["N", 0.3333, 0.5, 0.4946], ["N", 0.5, 0.8333, 0.4946], ["N", 0.5, 0.3333, 0.4946], ["N", 0.6667, 0.6667, 0.4946], ["N", 0.8333, 1.0, 0.4946], ["N", 0.6667, 0.1667, 0.4946], ["N", 0.8333, 0.5, 0.4946], ["N", 0.0, 0.8333, 0.4946], ["N", 1.0, 0.3333, 0.4946], ["Ga", 0.1667, 0.6667, 0.451], ["Ga", 0.3333, 1.0, 0.451], ["Ga", 0.1667, 0.1667, 0.451], ["Ga", 0.3333, 0.5, 0.451], ["Ga", 0.5, 0.8333, 0.451], ["Ga", 0.5, 0.3333, 0.451], ["Ga", 0.6667, 0.6667, 0.451], ["Ga", 0.8333, 1.0, 0.451], ["Ga", 0.6667, 0.1667, 0.451], ["Ga", 0.8333, 0.5, 0.451], ["Ga", 0.0, 0.8333, 0.451], ["Ga", 1.0, 0.3333, 0.451], ["N", 0.0, 0.5, 0.4368], ["N", 0.1667, 0.8333, 0.4368], ["N", 0.0, 0.0, 0.4368], ["N", 0.1667, 0.3333, 0.4368], ["N", 0.3333, 0.6667, 0.4368], ["N", 0.3333, 0.1667, 0.4368], ["N", 0.5, 0.5, 0.4368], ["N", 0.6667, 0.8333, 0.4368], ["N", 0.5, 0.0, 0.4368], ["N", 0.6667, 0.3333, 0.4368], ["N", 0.8333, 0.6667, 0.4368], ["N", 0.8333, 0.1667, 0.4368], ["Ga", 0.0, 0.5, 0.3932], ["Ga", 0.1667, 0.8333, 0.3932], ["Ga", 0.0, 0.0, 0.3932], ["Ga", 0.1667, 0.3333, 0.3932], ["Ga", 0.3333, 0.6667, 0.3932], ["Ga", 0.3333, 0.1667, 0.3932], ["Ga", 0.5, 0.5, 0.3932], ["Ga", 0.6667, 0.8333, 0.3932], ["Ga", 0.5, 0.0, 0.3932], ["Ga", 0.6667, 0.3333, 0.3932], ["Ga", 0.8333, 0.6667, 0.3932], ["Ga", 0.8333, 0.1667, 0.3932], ["N", 0.1667, 0.6667, 0.379], ["N", 0.3333, 1.0, 0.379], ["N", 0.1667, 0.1667, 0.379], ["N", 0.3333, 0.5, 0.379], ["N", 0.5, 0.8333, 0.379], ["N", 0.5, 0.3333, 0.379], ["N", 0.6667, 0.6667, 0.379], ["N", 0.8333, 1.0, 0.379], ["N", 0.6667, 0.1667, 0.379], ["N", 0.8333, 0.5, 0.379], ["N", 0.0, 0.8333, 0.379], ["N", 1.0, 0.3333, 0.379], ["H", 0.3333, 1.0, 0.3563], ["H", 0.1667, 0.1667, 0.3563], ["H", 0.3333, 0.5, 0.3563], ["H", 0.5, 0.8333, 0.3563], ["H", 0.6667, 0.6667, 0.3563], ["H", 0.6667, 0.1667, 0.3563], ["H", 0.8333, 0.5, 0.3563], ["H", 0.0, 0.8333, 0.3563], ["H", 1.0, 0.3333, 0.3563], ["Ga", 0.0005, 0.5067, 0.9971], ["Ga", 0.1699, 0.8366, 0.9999], ["Ga", 0.0068, 0.006, 0.9988], ["Ga", 0.1717, 0.3325, 0.997], ["Ga", 0.3342, 0.6676, 0.9998], ["Ga", 0.34, 0.1692, 0.9999], ["Ga", 0.5023, 0.5027, 0.0009], ["Ga", 0.6668, 0.8319, 0.0012], ["Ga", 0.5008, 0.9989, 0.0008], ["Ga", 0.672, 0.3397, 0.0013], ["Ga", 0.8355, 0.6687, 0.9995], ["Ga", 0.8347, 0.1683, 0.0071], ["N", 0.1671, 0.6667, 0.014], ["N", 0.3366, 0.0013, 0.0149], ["N", 0.1716, 0.169, 0.0137], ["N", 0.3311, 0.4996, 0.0143], ["N", 0.501, 0.8329, 0.0147], ["N", 0.5045, 0.3368, 0.0149], ["N", 0.6707, 0.6688, 0.015], ["N", 0.8369, 0.0018, 0.0144], ["N", 0.668, 0.169, 0.0151], ["N", 0.8377, 0.5048, 0.0146], ["N", 0.0015, 0.8372, 0.0135], ["N", 0.0037, 0.3376, 0.0118], ["Ga", 0.1669, 0.6668, 0.0572], ["Ga", 0.3332, 0.0, 0.0578], ["Ga", 0.1675, 0.1673, 0.0572], ["Ga", 0.3328, 0.5, 0.0573], ["Ga", 0.4995, 0.8327, 0.0579], ["Ga", 0.5002, 0.3338, 0.0579], ["Ga", 0.6673, 0.6663, 0.0579], ["Ga", 0.8341, 0.9986, 0.0585], ["Ga", 0.6653, 0.1669, 0.0588], ["Ga", 0.8347, 0.5013, 0.0577], ["Ga", 0.0002, 0.8337, 0.0571], ["Ga", 0.0033, 0.3368, 0.0574], ["N", 0.0, 0.5, 0.072], ["N", 0.1667, 0.8333, 0.072], ["N", 0.0, 0.0, 0.072], ["N", 0.1667, 0.3333, 0.072], ["N", 0.3333, 0.6667, 0.072], ["N", 0.3333, 0.1667, 0.072], ["N", 0.5, 0.5, 0.072], ["N", 0.6667, 0.8333, 0.072], ["N", 0.5, 0.0, 0.072], ["N", 0.6667, 0.3333, 0.072], ["N", 0.8333, 0.6667, 0.072], ["N", 0.8333, 0.1667, 0.072], ["Ga", 0.0, 0.5, 0.1156], ["Ga", 0.1667, 0.8333, 0.1156], ["Ga", 0.0, 0.0, 0.1156], ["Ga", 0.1667, 0.3333, 0.1156], ["Ga", 0.3333, 0.6667, 0.1156], ["Ga", 0.3333, 0.1667, 0.1156], ["Ga", 0.5, 0.5, 0.1156], ["Ga", 0.6667, 0.8333, 0.1156], ["Ga", 0.5, 0.0, 0.1156], ["Ga", 0.6667, 0.3333, 0.1156], ["Ga", 0.8333, 0.6667, 0.1156], ["Ga", 0.8333, 0.1667, 0.1156], ["N", 0.1667, 0.6667, 0.1298], ["N", 0.3333, 1.0, 0.1298], ["N", 0.1667, 0.1667, 0.1298], ["N", 0.3333, 0.5, 0.1298], ["N", 0.5, 0.8333, 0.1298], ["N", 0.5, 0.3333, 0.1298], ["N", 0.6667, 0.6667, 0.1298], ["N", 0.8333, 1.0, 0.1298], ["N", 0.6667, 0.1667, 0.1298], ["N", 0.8333, 0.5, 0.1298], ["N", 0.0, 0.8333, 0.1298], ["N", 1.0, 0.3333, 0.1298], ["Ga", 0.1667, 0.6667, 0.1734], ["Ga", 0.3333, 1.0, 0.1734], ["Ga", 0.1667, 0.1667, 0.1734], ["Ga", 0.3333, 0.5, 0.1734], ["Ga", 0.5, 0.8333, 0.1734], ["Ga", 0.5, 0.3333, 0.1734], ["Ga", 0.6667, 0.6667, 0.1734], ["Ga", 0.8333, 1.0, 0.1734], ["Ga", 0.6667, 0.1667, 0.1734], ["Ga", 0.8333, 0.5, 0.1734], ["Ga", 0.0, 0.8333, 0.1734], ["Ga", 1.0, 0.3333, 0.1734], ["N", 0.0, 0.5, 0.1876], ["N", 0.1667, 0.8333, 0.1876], ["N", 0.0, 0.0, 0.1876], ["N", 0.1667, 0.3333, 0.1876], ["N", 0.3333, 0.6667, 0.1876], ["N", 0.3333, 0.1667, 0.1876], ["N", 0.5, 0.5, 0.1876], ["N", 0.6667, 0.8333, 0.1876], ["N", 0.5, 0.0, 0.1876], ["N", 0.6667, 0.3333, 0.1876], ["N", 0.8333, 0.6667, 0.1876], ["N", 0.8333, 0.1667, 0.1876], ["Ga", 0.0, 0.5, 0.2312], ["Ga", 0.1667, 0.8333, 0.2312], ["Ga", 0.0, 0.0, 0.2312], ["Ga", 0.1667, 0.3333, 0.2312], ["Ga", 0.3333, 0.6667, 0.2312], ["Ga", 0.3333, 0.1667, 0.2312], ["Ga", 0.5, 0.5, 0.2312], ["Ga", 0.6667, 0.8333, 0.2312], ["Ga", 0.5, 0.0, 0.2312], ["Ga", 0.6667, 0.3333, 0.2312], ["Ga", 0.8333, 0.6667, 0.2312], ["Ga", 0.8333, 0.1667, 0.2312], ["N", 0.1667, 0.6667, 0.2454], ["N", 0.3333, 1.0, 0.2454], ["N", 0.1667, 0.1667, 0.2454], ["N", 0.3333, 0.5, 0.2454], ["N", 0.5, 0.8333, 0.2454], ["N", 0.5, 0.3333, 0.2454], ["N", 0.6667, 0.6667, 0.2454], ["N", 0.8333, 1.0, 0.2454], ["N", 0.6667, 0.1667, 0.2454], ["N", 0.8333, 0.5, 0.2454], ["N", 0.0, 0.8333, 0.2454], ["N", 1.0, 0.3333, 0.2454], ["H", 0.3333, 1.0, 0.2681], ["H", 0.1667, 0.1667, 0.2681], ["H", 0.3333, 0.5, 0.2681], ["H", 0.5, 0.8333, 0.2681], ["H", 0.6667, 0.6667, 0.2681], ["H", 0.6667, 0.1667, 0.2681], ["H", 0.8333, 0.5, 0.2681], ["H", 0.0, 0.8333, 0.2681], ["H", 1.0, 0.3333, 0.2681], ["Zr", 0.1403, 0.4934, 0.8142], ["O", 0.005, 0.9777, 0.665], ["O", 0.7776, 0.6896, 0.9024], ["O", 0.0111, 0.5292, 0.664], ["O", 0.5068, 0.681, 0.9102], ["Zr", 0.6126, 0.4131, 0.7485], ["Zr", 0.0261, 0.4198, 0.8828], ["O", 0.6043, 0.0654, 0.9059], ["O", 0.8454, 0.3254, 0.9084], ["O", 0.2961, 0.4322, 0.8074], ["O", 0.3805, 0.1048, 0.9022], ["O", 0.3122, 0.7053, 0.822], ["Zr", 0.1371, 0.156, 0.9195], ["O", 0.9951, 0.6326, 0.9027], ["O", 0.5366, 0.8508, 0.8612], ["O", 0.1388, 0.3734, 0.853], ["Zr", 0.1814, 0.2341, 0.8323], ["O", 0.9864, 0.299, 0.8015], ["O", 0.8339, 0.1873, 0.8588], ["O", 0.4601, 0.7647, 0.7214], ["O", 0.6975, 0.2238, 0.8046], ["O", 0.2298, 0.1599, 0.7216], ["O", 0.7085, 0.3342, 0.6668], ["O", 0.3356, 0.6747, 0.958], ["O", 0.996, 0.501, 0.8452], ["Zr", 0.8573, 0.4914, 0.6979], ["O", 0.9673, 0.3839, 0.7078], ["O", 0.4442, 0.9681, 0.822], ["O", 0.0015, 0.017, 0.9574], ["O", 0.3213, 0.9717, 0.7167], ["O", 0.6968, 0.7756, 0.7225], ["Zr", 0.8075, 0.5023, 0.9285], ["Zr", 0.6302, 0.7173, 0.8728], ["Zr", 0.1514, 0.9877, 0.6893], ["O", 0.5123, 0.5334, 0.7678], ["Zr", 0.42, 0.9745, 0.8736], ["O", 0.4632, 0.2127, 0.7631], ["Zr", 0.9669, 0.7801, 0.8728], ["O", 0.2044, 0.5544, 0.7682], ["O", 0.1824, 0.3235, 0.9561], ["Ti", 0.8003, 0.1382, 0.897], ["O", 0.5083, 0.9989, 0.6682], ["Ti", 0.8523, 0.7836, 0.7446], ["O", 0.8271, 0.6685, 0.9577], ["O", 0.0175, 0.0673, 0.8151], ["Ti", 0.818, 0.1743, 0.8171], ["O", 0.8351, 0.7124, 0.7839], ["O", 0.679, 0.8445, 0.9605], ["Ti", 0.5077, 0.8298, 0.8198], ["Ti", 0.6439, 0.8872, 0.7447], ["Zr", 0.3482, 0.8227, 0.6922], ["O", 0.6933, 0.3435, 0.9604], ["Zr", 0.171, 0.694, 0.9321], ["O", 0.0641, 0.6279, 0.7983], ["Zr", 0.8669, 0.5754, 0.8138], ["O", 0.0075, 0.8001, 0.8261], ["O", 0.275, 0.0423, 0.8002], ["O", 0.8067, 0.593, 0.8519], ["O", 0.6484, 0.4352, 0.7982], ["O", 0.4895, 0.5181, 0.9615], ["Ti", 0.1095, 0.6478, 0.7536], ["O", 0.0186, 0.9365, 0.9054], ["Zr", 0.6817, 0.1557, 0.6911], ["O", 0.9907, 0.5317, 0.9565], ["Zr", 0.8482, 0.884, 0.8111], ["O", 0.8307, 0.8512, 0.8562], ["Zr", 0.5222, 0.1787, 0.936], ["O", 0.9309, 0.553, 0.7466], ["O", 0.5175, 0.5079, 0.8623], ["O", 0.0308, 0.8896, 0.7307], ["O", 0.3034, 0.1678, 0.6658], ["O", 0.5201, 0.1807, 0.8554], ["Zr", 0.3196, 0.3337, 0.6923], ["O", 0.8067, 0.623, 0.6664], ["O", 0.6102, 0.3659, 0.9087], ["O", 0.2682, 0.4654, 0.7158], ["O", 0.2083, 0.8362, 0.7666], ["O", 0.532, 0.013, 0.9603], ["O", 0.1857, 0.5273, 0.9098], ["O", 0.652, 0.7844, 0.6641], ["O", 0.6008, 0.7102, 0.824], ["Zr", 0.5033, 0.4995, 0.8133], ["O", 0.813, 0.1451, 0.6657], ["Zr", 0.8417, 0.8456, 0.9343], ["O", 0.3026, 0.6592, 0.665], ["Zr", 0.3832, 0.5955, 0.7493], ["O", 0.3575, 0.836, 0.9099], ["O", 0.1947, 0.853, 0.6661], ["Zr", 0.4955, 0.1798, 0.8103], ["O", 0.3705, 0.1694, 0.9602], ["O", 0.2148, 0.8683, 0.8611], ["O", 0.6668, 0.0429, 0.7286], ["O", 0.2113, 0.1707, 0.8709], ["O", 0.4754, 0.4816, 0.6632], ["Ti", 0.1284, 0.4825, 0.689], ["Zr", 0.4422, 0.2965, 0.8775], ["O", 0.5012, 0.4366, 0.7159], ["Zr", 0.3497, 0.5021, 0.9337], ["O", 0.5142, 0.7946, 0.776], ["Zr", 0.2694, 0.0409, 0.7526], ["O", 0.3999, 0.2901, 0.8283], ["O", 0.6968, 0.3254, 0.7221], ["O", 0.7224, 0.9824, 0.8128], ["O", 0.7662, 0.6006, 0.7228], ["O", 0.815, 0.9167, 0.7647], ["O", 0.1676, 0.3535, 0.6659], ["O", 0.1742, 0.6582, 0.7142], ["Zr", 0.6465, 0.6333, 0.6869], ["O", 0.7453, 0.941, 0.9085], ["Zr", 0.2114, 0.837, 0.8149], ["Zr", 0.5432, 0.8698, 0.9296], ["O", 0.9962, 0.2025, 0.9052], ["O", 0.1767, 0.8303, 0.9598], ["O", 0.3308, 0.335, 0.9111]]}, "structure_after_r2scan": {"lattice_angstrom": [[9.567, 5.524, 0.0], [-9.567, 5.524, 0.0], [0.0, 0.0, 44.934]], "sites_fractional": [["Ga", 0.0005, 0.5054, 0.6242], ["Ga", 0.1689, 0.8315, 0.6246], ["Ga", 0.9979, 0.9962, 0.6252], ["Ga", 0.1629, 0.3346, 0.6236], ["Ga", 0.3319, 0.6644, 0.6235], ["Ga", 0.3311, 0.1668, 0.6239], ["Ga", 0.497, 0.4976, 0.6229], ["Ga", 0.6644, 0.8299, 0.6235], ["Ga", 0.5035, 0.0018, 0.6252], ["Ga", 0.6716, 0.3331, 0.6258], ["Ga", 0.8283, 0.6619, 0.6259], ["Ga", 0.8338, 0.1645, 0.6249], ["N", 0.1672, 0.6676, 0.6092], ["N", 0.3354, 0.0015, 0.6108], ["N", 0.1631, 0.1668, 0.6102], ["N", 0.3313, 0.4986, 0.6093], ["N", 0.4984, 0.8338, 0.6102], ["N", 0.5023, 0.331, 0.611], ["N", 0.6657, 0.6628, 0.6094], ["N", 0.833, 0.9977, 0.6105], ["N", 0.6677, 0.1659, 0.6104], ["N", 0.8325, 0.5, 0.6103], ["N", 0.9986, 0.8278, 0.6113], ["N", 0.9968, 0.335, 0.6106], ["Ga", 0.1665, 0.6669, 0.5664], ["Ga", 0.334, 0.0, 0.5671], ["Ga", 0.1658, 0.1665, 0.5668], ["Ga", 0.333, 0.5001, 0.5662], ["Ga", 0.4997, 0.8337, 0.5668], ["Ga", 0.5009, 0.3328, 0.5671], ["Ga", 0.6672, 0.6661, 0.5665], ["Ga", 0.8336, 0.9998, 0.567], ["Ga", 0.6665, 0.1665, 0.567], ["Ga", 0.833, 0.5002, 0.567], ["Ga", 0.9994, 0.8319, 0.5674], ["Ga", 0.9992, 0.3337, 0.5669], ["N", 0.0, 0.5, 0.5524], ["N", 0.1667, 0.8333, 0.5524], ["N", 0.0, 0.0, 0.5524], ["N", 0.1667, 0.3333, 0.5524], ["N", 0.3333, 0.6667, 0.5524], ["N", 0.3333, 0.1667, 0.5524], ["N", 0.5, 0.5, 0.5524], ["N", 0.6667, 0.8333, 0.5524], ["N", 0.5, 0.0, 0.5524], ["N", 0.6667, 0.3333, 0.5524], ["N", 0.8333, 0.6667, 0.5524], ["N", 0.8333, 0.1667, 0.5524], ["Ga", 0.0, 0.5, 0.5088], ["Ga", 0.1667, 0.8333, 0.5088], ["Ga", 0.0, 0.0, 0.5088], ["Ga", 0.1667, 0.3333, 0.5088], ["Ga", 0.3333, 0.6667, 0.5088], ["Ga", 0.3333, 0.1667, 0.5088], ["Ga", 0.5, 0.5, 0.5088], ["Ga", 0.6667, 0.8333, 0.5088], ["Ga", 0.5, 0.0, 0.5088], ["Ga", 0.6667, 0.3333, 0.5088], ["Ga", 0.8333, 0.6667, 0.5088], ["Ga", 0.8333, 0.1667, 0.5088], ["N", 0.1667, 0.6667, 0.4946], ["N", 0.3333, 1.0, 0.4946], ["N", 0.1667, 0.1667, 0.4946], ["N", 0.3333, 0.5, 0.4946], ["N", 0.5, 0.8333, 0.4946], ["N", 0.5, 0.3333, 0.4946], ["N", 0.6667, 0.6667, 0.4946], ["N", 0.8333, 1.0, 0.4946], ["N", 0.6667, 0.1667, 0.4946], ["N", 0.8333, 0.5, 0.4946], ["N", 0.0, 0.8333, 0.4946], ["N", 1.0, 0.3333, 0.4946], ["Ga", 0.1667, 0.6667, 0.451], ["Ga", 0.3333, 1.0, 0.451], ["Ga", 0.1667, 0.1667, 0.451], ["Ga", 0.3333, 0.5, 0.451], ["Ga", 0.5, 0.8333, 0.451], ["Ga", 0.5, 0.3333, 0.451], ["Ga", 0.6667, 0.6667, 0.451], ["Ga", 0.8333, 1.0, 0.451], ["Ga", 0.6667, 0.1667, 0.451], ["Ga", 0.8333, 0.5, 0.451], ["Ga", 0.0, 0.8333, 0.451], ["Ga", 1.0, 0.3333, 0.451], ["N", 0.0, 0.5, 0.4368], ["N", 0.1667, 0.8333, 0.4368], ["N", 0.0, 0.0, 0.4368], ["N", 0.1667, 0.3333, 0.4368], ["N", 0.3333, 0.6667, 0.4368], ["N", 0.3333, 0.1667, 0.4368], ["N", 0.5, 0.5, 0.4368], ["N", 0.6667, 0.8333, 0.4368], ["N", 0.5, 0.0, 0.4368], ["N", 0.6667, 0.3333, 0.4368], ["N", 0.8333, 0.6667, 0.4368], ["N", 0.8333, 0.1667, 0.4368], ["Ga", 0.0, 0.5, 0.3932], ["Ga", 0.1667, 0.8333, 0.3932], ["Ga", 0.0, 0.0, 0.3932], ["Ga", 0.1667, 0.3333, 0.3932], ["Ga", 0.3333, 0.6667, 0.3932], ["Ga", 0.3333, 0.1667, 0.3932], ["Ga", 0.5, 0.5, 0.3932], ["Ga", 0.6667, 0.8333, 0.3932], ["Ga", 0.5, 0.0, 0.3932], ["Ga", 0.6667, 0.3333, 0.3932], ["Ga", 0.8333, 0.6667, 0.3932], ["Ga", 0.8333, 0.1667, 0.3932], ["N", 0.1667, 0.6667, 0.379], ["N", 0.3333, 1.0, 0.379], ["N", 0.1667, 0.1667, 0.379], ["N", 0.3333, 0.5, 0.379], ["N", 0.5, 0.8333, 0.379], ["N", 0.5, 0.3333, 0.379], ["N", 0.6667, 0.6667, 0.379], ["N", 0.8333, 1.0, 0.379], ["N", 0.6667, 0.1667, 0.379], ["N", 0.8333, 0.5, 0.379], ["N", 0.0, 0.8333, 0.379], ["N", 1.0, 0.3333, 0.379], ["H", 0.3333, 1.0, 0.3563], ["H", 0.1667, 0.1667, 0.3563], ["H", 0.3333, 0.5, 0.3563], ["H", 0.5, 0.8333, 0.3563], ["H", 0.6667, 0.6667, 0.3563], ["H", 0.6667, 0.1667, 0.3563], ["H", 0.8333, 0.5, 0.3563], ["H", 0.0, 0.8333, 0.3563], ["H", 1.0, 0.3333, 0.3563], ["Ga", 0.9978, 0.5051, 0.9969], ["Ga", 0.1677, 0.8351, 0.9992], ["Ga", 0.0045, 0.0043, 0.9986], ["Ga", 0.1693, 0.331, 0.9969], ["Ga", 0.3315, 0.6656, 0.9996], ["Ga", 0.3376, 0.1678, 0.9996], ["Ga", 0.5, 0.5013, 0.0002], ["Ga", 0.6651, 0.8312, 0.0013], ["Ga", 0.4986, 0.9975, 0.001], ["Ga", 0.6697, 0.3381, 0.0011], ["Ga", 0.8333, 0.6673, 0.9996], ["Ga", 0.8333, 0.1678, 0.0069], ["N", 0.1651, 0.6657, 0.0138], ["N", 0.3342, 0.9998, 0.0147], ["N", 0.1695, 0.1676, 0.0135], ["N", 0.3297, 0.4985, 0.0141], ["N", 0.4988, 0.8314, 0.0146], ["N", 0.5024, 0.3357, 0.0146], ["N", 0.6682, 0.6674, 0.0148], ["N", 0.8354, 0.0012, 0.0143], ["N", 0.6663, 0.1678, 0.015], ["N", 0.8354, 0.5033, 0.0145], ["N", 0.0001, 0.8359, 0.0133], ["N", 0.0022, 0.3371, 0.0119], ["Ga", 0.1665, 0.6666, 0.057], ["Ga", 0.3327, 0.9997, 0.0577], ["Ga", 0.1673, 0.167, 0.057], ["Ga", 0.3326, 0.4998, 0.0572], ["Ga", 0.4991, 0.8324, 0.0579], ["Ga", 0.4998, 0.3337, 0.0577], ["Ga", 0.6669, 0.6659, 0.0578], ["Ga", 0.834, 0.9985, 0.0583], ["Ga", 0.6649, 0.1668, 0.0587], ["Ga", 0.8342, 0.5011, 0.0576], ["Ga", 0.0001, 0.8335, 0.057], ["Ga", 0.0031, 0.3367, 0.0573], ["N", 0.0, 0.5, 0.072], ["N", 0.1667, 0.8333, 0.072], ["N", 0.0, 0.0, 0.072], ["N", 0.1667, 0.3333, 0.072], ["N", 0.3333, 0.6667, 0.072], ["N", 0.3333, 0.1667, 0.072], ["N", 0.5, 0.5, 0.072], ["N", 0.6667, 0.8333, 0.072], ["N", 0.5, 0.0, 0.072], ["N", 0.6667, 0.3333, 0.072], ["N", 0.8333, 0.6667, 0.072], ["N", 0.8333, 0.1667, 0.072], ["Ga", 0.0, 0.5, 0.1156], ["Ga", 0.1667, 0.8333, 0.1156], ["Ga", 0.0, 0.0, 0.1156], ["Ga", 0.1667, 0.3333, 0.1156], ["Ga", 0.3333, 0.6667, 0.1156], ["Ga", 0.3333, 0.1667, 0.1156], ["Ga", 0.5, 0.5, 0.1156], ["Ga", 0.6667, 0.8333, 0.1156], ["Ga", 0.5, 0.0, 0.1156], ["Ga", 0.6667, 0.3333, 0.1156], ["Ga", 0.8333, 0.6667, 0.1156], ["Ga", 0.8333, 0.1667, 0.1156], ["N", 0.1667, 0.6667, 0.1298], ["N", 0.3333, 1.0, 0.1298], ["N", 0.1667, 0.1667, 0.1298], ["N", 0.3333, 0.5, 0.1298], ["N", 0.5, 0.8333, 0.1298], ["N", 0.5, 0.3333, 0.1298], ["N", 0.6667, 0.6667, 0.1298], ["N", 0.8333, 1.0, 0.1298], ["N", 0.6667, 0.1667, 0.1298], ["N", 0.8333, 0.5, 0.1298], ["N", 0.0, 0.8333, 0.1298], ["N", 1.0, 0.3333, 0.1298], ["Ga", 0.1667, 0.6667, 0.1734], ["Ga", 0.3333, 1.0, 0.1734], ["Ga", 0.1667, 0.1667, 0.1734], ["Ga", 0.3333, 0.5, 0.1734], ["Ga", 0.5, 0.8333, 0.1734], ["Ga", 0.5, 0.3333, 0.1734], ["Ga", 0.6667, 0.6667, 0.1734], ["Ga", 0.8333, 1.0, 0.1734], ["Ga", 0.6667, 0.1667, 0.1734], ["Ga", 0.8333, 0.5, 0.1734], ["Ga", 0.0, 0.8333, 0.1734], ["Ga", 1.0, 0.3333, 0.1734], ["N", 0.0, 0.5, 0.1876], ["N", 0.1667, 0.8333, 0.1876], ["N", 0.0, 0.0, 0.1876], ["N", 0.1667, 0.3333, 0.1876], ["N", 0.3333, 0.6667, 0.1876], ["N", 0.3333, 0.1667, 0.1876], ["N", 0.5, 0.5, 0.1876], ["N", 0.6667, 0.8333, 0.1876], ["N", 0.5, 0.0, 0.1876], ["N", 0.6667, 0.3333, 0.1876], ["N", 0.8333, 0.6667, 0.1876], ["N", 0.8333, 0.1667, 0.1876], ["Ga", 0.0, 0.5, 0.2312], ["Ga", 0.1667, 0.8333, 0.2312], ["Ga", 0.0, 0.0, 0.2312], ["Ga", 0.1667, 0.3333, 0.2312], ["Ga", 0.3333, 0.6667, 0.2312], ["Ga", 0.3333, 0.1667, 0.2312], ["Ga", 0.5, 0.5, 0.2312], ["Ga", 0.6667, 0.8333, 0.2312], ["Ga", 0.5, 0.0, 0.2312], ["Ga", 0.6667, 0.3333, 0.2312], ["Ga", 0.8333, 0.6667, 0.2312], ["Ga", 0.8333, 0.1667, 0.2312], ["N", 0.1667, 0.6667, 0.2454], ["N", 0.3333, 1.0, 0.2454], ["N", 0.1667, 0.1667, 0.2454], ["N", 0.3333, 0.5, 0.2454], ["N", 0.5, 0.8333, 0.2454], ["N", 0.5, 0.3333, 0.2454], ["N", 0.6667, 0.6667, 0.2454], ["N", 0.8333, 1.0, 0.2454], ["N", 0.6667, 0.1667, 0.2454], ["N", 0.8333, 0.5, 0.2454], ["N", 0.0, 0.8333, 0.2454], ["N", 1.0, 0.3333, 0.2454], ["H", 0.3333, 1.0, 0.2681], ["H", 0.1667, 0.1667, 0.2681], ["H", 0.3333, 0.5, 0.2681], ["H", 0.5, 0.8333, 0.2681], ["H", 0.6667, 0.6667, 0.2681], ["H", 0.6667, 0.1667, 0.2681], ["H", 0.8333, 0.5, 0.2681], ["H", 0.0, 0.8333, 0.2681], ["H", 1.0, 0.3333, 0.2681], ["Zr", 0.1357, 0.4844, 0.8119], ["O", 0.0122, 0.9771, 0.6652], ["O", 0.7722, 0.6823, 0.9028], ["O", 0.012, 0.5403, 0.6651], ["O", 0.4978, 0.6759, 0.91], ["Zr", 0.5947, 0.4123, 0.7494], ["Zr", 0.0198, 0.4157, 0.8814], ["O", 0.6019, 0.0589, 0.9061], ["O", 0.8423, 0.3175, 0.9077], ["O", 0.2883, 0.4189, 0.8086], ["O", 0.3798, 0.1007, 0.902], ["O", 0.307, 0.6989, 0.8194], ["Zr", 0.133, 0.1467, 0.9195], ["O", 0.9892, 0.6249, 0.9021], ["O", 0.5285, 0.8455, 0.8595], ["O", 0.1275, 0.3641, 0.8521], ["Zr", 0.174, 0.2234, 0.8329], ["O", 0.9784, 0.2926, 0.7996], ["O", 0.8331, 0.1841, 0.8582], ["O", 0.5014, 0.7255, 0.7162], ["O", 0.6942, 0.2191, 0.8045], ["O", 0.2438, 0.1616, 0.7203], ["O", 0.7043, 0.3303, 0.6666], ["O", 0.331, 0.6697, 0.9578], ["O", 0.9952, 0.5026, 0.8432], ["Zr", 0.845, 0.502, 0.6971], ["O", 0.955, 0.3876, 0.7082], ["O", 0.4426, 0.9619, 0.8198], ["O", 0.9977, 0.01, 0.9573], ["O", 0.3245, 0.9648, 0.7166], ["O", 0.7629, 0.8213, 0.7165], ["Zr", 0.8008, 0.4998, 0.9286], ["Zr", 0.6207, 0.7184, 0.8724], ["Zr", 0.1612, 0.9904, 0.6891], ["O", 0.5067, 0.5323, 0.7706], ["Zr", 0.4225, 0.9666, 0.8729], ["O", 0.4579, 0.21, 0.7638], ["Zr", 0.9562, 0.7679, 0.8733], ["O", 0.2068, 0.5461, 0.7678], ["O", 0.1782, 0.3209, 0.9561], ["Ti", 0.7978, 0.1326, 0.8965], ["O", 0.5205, 0.0051, 0.6681], ["Ti", 0.8695, 0.7795, 0.7437], ["O", 0.8229, 0.665, 0.958], ["O", 0.0099, 0.0581, 0.8151], ["Ti", 0.8135, 0.1667, 0.8163], ["O", 0.8409, 0.704, 0.7837], ["O", 0.6753, 0.8422, 0.9606], ["Ti", 0.503, 0.8231, 0.8156], ["Ti", 0.6553, 0.8754, 0.7419], ["Zr", 0.361, 0.8289, 0.69], ["O", 0.6866, 0.3396, 0.9602], ["Zr", 0.1675, 0.6877, 0.9318], ["O", 0.0525, 0.6147, 0.7936], ["Zr", 0.8608, 0.5631, 0.8147], ["O", 0.0038, 0.7854, 0.827], ["O", 0.2671, 0.0319, 0.7999], ["O", 0.7974, 0.5808, 0.8523], ["O", 0.6437, 0.4312, 0.798], ["O", 0.4865, 0.5122, 0.9607], ["Ti", 0.1261, 0.6573, 0.7525], ["O", 0.0125, 0.9274, 0.9051], ["Zr", 0.6965, 0.1662, 0.6918], ["O", 0.9861, 0.5281, 0.9563], ["Zr", 0.8441, 0.8724, 0.8108], ["O", 0.8232, 0.8401, 0.856], ["Zr", 0.5163, 0.1717, 0.9362], ["O", 0.9734, 0.6339, 0.7327], ["O", 0.5113, 0.5047, 0.8628], ["O", 0.052, 0.9095, 0.7331], ["O", 0.3046, 0.1678, 0.6649], ["O", 0.5182, 0.1729, 0.8551], ["Zr", 0.3125, 0.3321, 0.6908], ["O", 0.7928, 0.6249, 0.6674], ["O", 0.6073, 0.361, 0.9083], ["O", 0.2346, 0.4333, 0.7166], ["O", 0.2322, 0.8337, 0.7666], ["O", 0.5252, 0.0082, 0.9605], ["O", 0.1783, 0.52, 0.909], ["O", 0.6392, 0.7862, 0.6624], ["O", 0.5937, 0.7054, 0.8233], ["Zr", 0.4963, 0.4914, 0.8152], ["O", 0.8224, 0.1527, 0.6656], ["Zr", 0.8358, 0.8398, 0.9342], ["O", 0.3082, 0.6635, 0.6642], ["Zr", 0.378, 0.5737, 0.7456], ["O", 0.3539, 0.8311, 0.9098], ["O", 0.2107, 0.8567, 0.6658], ["Zr", 0.4909, 0.1718, 0.8102], ["O", 0.3637, 0.1656, 0.9597], ["O", 0.2208, 0.8636, 0.8601], ["O", 0.6579, 0.0247, 0.7268], ["O", 0.205, 0.162, 0.8713], ["O", 0.4727, 0.4812, 0.6638], ["Ti", 0.1207, 0.4802, 0.6901], ["Zr", 0.4393, 0.2897, 0.878], ["O", 0.475, 0.4499, 0.7192], ["Zr", 0.344, 0.4951, 0.9333], ["O", 0.5128, 0.791, 0.7725], ["Zr", 0.2684, 0.0346, 0.7522], ["O", 0.3947, 0.2806, 0.8292], ["O", 0.6936, 0.336, 0.7229], ["O", 0.7198, 0.9754, 0.8116], ["O", 0.7406, 0.5917, 0.7252], ["O", 0.8103, 0.8975, 0.7655], ["O", 0.1618, 0.3571, 0.665], ["O", 0.2187, 0.6575, 0.7166], ["Zr", 0.6314, 0.65, 0.6893], ["O", 0.7351, 0.9273, 0.9071], ["Zr", 0.2071, 0.8278, 0.8149], ["Zr", 0.5377, 0.8635, 0.9301], ["O", 0.9883, 0.1888, 0.9053], ["O", 0.1721, 0.825, 0.9592], ["O", 0.3256, 0.3282, 0.9108]]}, "definitions": "The barrier for holes is the channel's valence edge less the insulator's, and that for electrons is the insulator's conduction edge less the channel's. By our own rule, the glass's valence edge passes over one filled level for every 20 anions, which in oxides usually puts it 0.2 to 0.7 eV under the highest, and with nitrogen can put it further. Its conduction edge passes over up to as many empty levels that are spread over fewer than ten atoms.", "run_times": ["r²SCAN and HSE06 on the channel's crystal (4 atoms): 11 s on 16 vCPUs (Intel Xeon).", "melt, quench and vibrations of the glass with PET-MAD, 6 runs (105 atoms): 2,358 to 2,592 s each on 4 vCPUs (AMD EPYC).", "r²SCAN relaxation of the glass in the DFT code, 6 runs (105 atoms): 241 to 847 s each on 16 vCPUs (AMD EPYC, Intel Xeon).", "levels of the glass in the DFT code, once with HSE06 and twice with dielectric-dependent PBE0, 6 runs (105 atoms): 270 to 961 s each on 16 vCPUs (AMD EPYC, Intel Xeon).", "melt and quench of the insulator on the channel with PET-MAD, 10 runs (282 atoms): 714 to 2,606 s each on 16 vCPUs (AMD EPYC, Intel Xeon).", "r²SCAN relaxation of the stack in the DFT code, 10 runs (372 atoms): 401 to 894 s each on 16 vCPUs (AMD EPYC, Intel Xeon)."]}